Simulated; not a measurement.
{"material": "amorphous SiO₂/largely crystalline HfO₂ with an oxide layer of 50% Ag and 50% Ge", "family": "dipole layers between amorphous silica and largely crystalline hafnia", "design": {"dopant": "Ag", "codopant": "Ge", "share": 50}, "added_cations_1e14_per_cm2": {"Ag": 3.63, "Ge": 3.63}, "method": "Learned potentials made this structure. NEP89 quenched the two films, and PET-MAD relaxed them, and then, with every mass set to 25 u, melted the middle of the stack at 5000 K, held it at 3200 K for 4.5 ps, cooled it to 1400 K in 9 ps and then to 100 K, and relaxed it. r²SCAN at 500 eV (PAW, Γ point, dipole correction) then relaxed it for up to 12 steps, towards 0.12 eV/Å. Atoms tagged 0 stayed where the potentials put them, and those tagged 2 moved as one body. The undoped stacks' and crystalline oxides' values were calculated beforehand in the DFT code, with the same PAW files. A threshold shift is the vacuum step of a blank, which is the same stack with a layer of HfO₂, less this stack's.", "check_against_measurements": "This method missed its check: for six elements, differences between mean shifts were 0.32 V off, where 0.25 was allowed and predicting no change gives 0.44. That supports a large change's direction, and not its size. The other quantities are unchecked. No measured shift was compared for Ag. No measured shift was compared for Ge.", "limits": "There is no silicon channel, gate metal or fixed charge, and the layer was put at the interface by hand. The potentials have no explicit long-range electrostatics. PET-MAD's energies favour large dipoles more than r²SCAN's do, so it probably exaggerates differences between layers. The slab's free faces can set its gap. The melt's height is fixed by an assumed volume for each oxide, which the added thickness mostly repeats.", "note": "This is one small glass. Its step scatters from glass to glass by 0.6 to 1.2 V, depending on the layer, so only the mean of many is a prediction. A state's shares are as the DFT code divides it among the atoms, and another division would give other shares.", "zero_of_the_shifts": "The blank only adds HfO₂ to HfO₂, which should shift nothing, yet its vacuum step lies 0.26 ± 0.05 V from that of the stack with no layer, for an unknown cause. So the zero of these shifts is unsure by about that much, and those from the blank were mostly more negative than the measured ones.", "threshold_shift_of_all_cells_V": {"mean": -0.768, "standard_error": 0.079, "cells": 123, "mean_from_the_stack_with_no_layer": -0.512}, "r2SCAN": {"vacuum_step_hafnia_less_silica_eV": -1.327, "slab_gap_eV": 2.842, "highest_filled_state_shares": {"O": 0.39, "Si": 0.02, "Hf": 0.0, "Ag": 0.59, "Ge": 0.0}, "lowest_empty_state_shares": {"O": 0.51, "Si": 0.04, "Hf": 0.05, "Ag": 0.28, "Ge": 0.12}, "threshold_shift_V": -0.363, "largest_force_left_eV_per_angstrom": 0.087, "dopants": {"Ag": {"effective_coordination_number": 2.93, "oxygen_bond_angstrom": 2.305, "share_of_its_oxygens_on_Si": 0.82, "share_of_its_oxygens_on_Hf": 0.18}, "Ge": {"effective_coordination_number": 3.95, "oxygen_bond_angstrom": 1.759, "share_of_its_oxygens_on_Si": 0.29, "share_of_its_oxygens_on_Hf": 0.57}}, "Si_O_Si_bridges": 45, "oxygens_on_one_Si": 7, "O_O_bonds": 0}, "structure_from_the_learned_potentials": {"cell_angstrom": [10.5, 10.5, 29.0], "elements": "O O O O O O O O O Si O O Si Si O Si Si Si O O O O O O O Si O O O O O Si O O O O O O O O O O Si Si Si O Si O O O Si O O O Si Si O O Si Si Si O Si O Si Si O O Si O Si Si O Hf O O O O O O O Hf Hf O O O Hf Hf O Hf O O O Hf Hf O Hf O O O Hf O O O O O O Hf O O O O Hf O O Hf O Hf Hf O O O O Hf O Hf O O O O O Hf O Hf Hf O Hf Hf O Hf O Hf O O O O O Ag O Ag Ge O Ge O Ge Ag Ge Ag O O O O", "tags": "100100010010101110101101110110001101111000110010000000101110111110110000222121121221112121122211111112121211212221111122122112111222221221222122111111111111111111", "positions_angstrom": [[3.02, 2.551, 10.131], [7.977, 2.748, 6.975], [0.426, 9.484, 7.558], [3.846, 5.732, 15.371], [2.584, 2.646, 5.848], [4.185, 0.449, 6.309], [9.515, 9.741, 5.371], [1.627, 5.659, 9.987], [2.039, 4.202, 7.874], [7.746, 1.691, 8.171], [10.193, 9.916, 12.289], [6.371, 1.012, 7.714], [2.37, 1.21, 9.634], [0.568, 9.525, 5.931], [7.314, 5.221, 12.23], [5.396, 5.35, 9.723], [2.48, 4.748, 15.418], [9.56, 9.828, 8.345], [5.596, 0.533, 10.373], [1.297, 8.131, 5.434], [8.53, 6.113, 10.257], [3.172, 10.307, 9.818], [8.597, 4.931, 5.734], [8.438, 8.006, 11.743], [7.568, 2.155, 9.708], [3.983, 5.533, 13.743], [0.085, 3.268, 6.346], [2.492, 4.759, 13.709], [6.111, 6.686, 10.336], [8.351, 9.051, 7.59], [9.152, 0.88, 8.175], [5.559, 10.349, 6.967], [1.879, 7.458, 17.952], [1.255, 5.393, 16.165], [2.138, 6.81, 7.61], [0.93, 1.074, 10.571], [9.58, 9.335, 9.873], [6.604, 2.544, 12.067], [3.894, 6.819, 12.776], [9.245, 4.48, 8.318], [2.243, 1.184, 8.0], [7.773, 6.522, 7.685], [7.353, 6.723, 11.462], [4.828, 8.11, 12.377], [9.147, 3.828, 6.81], [1.614, 5.299, 5.551], [6.123, 4.109, 12.208], [8.038, 7.598, 5.348], [1.598, 0.23, 5.598], [6.657, 4.666, 8.945], [1.607, 3.85, 6.356], [4.051, 5.562, 8.868], [10.165, 6.702, 6.714], [6.602, 9.758, 5.827], [6.854, 1.374, 10.949], [1.216, 6.734, 6.274], [5.187, 4.462, 13.506], [2.993, 0.226, 15.269], [4.701, 9.802, 9.757], [2.69, 1.112, 6.431], [3.404, 0.106, 13.673], [6.323, 7.567, 12.693], [8.929, 9.489, 11.389], [4.676, 8.616, 10.852], [0.699, 0.683, 12.172], [8.066, 5.465, 8.865], [5.082, 4.379, 10.982], [7.864, 0.203, 11.481], [8.619, 6.443, 6.312], [5.19, 9.317, 8.199], [2.451, 5.576, 8.622], [8.099, 9.102, 5.978], [5.609, 3.898, 21.834], [4.14, 7.399, 23.222], [2.844, 2.152, 23.597], [7.059, 5.52, 16.3], [5.286, 9.148, 23.647], [4.28, 5.74, 19.731], [9.552, 2.191, 19.547], [8.139, 3.9, 21.644], [7.17, 7.316, 18.209], [6.726, 5.648, 22.125], [1.475, 2.151, 22.122], [6.604, 0.428, 18.297], [1.626, 3.774, 18.189], [2.873, 3.218, 15.804], [1.476, 9.15, 22.12], [0.645, 5.672, 18.136], [0.037, 2.148, 23.648], [2.831, 0.396, 19.587], [7.268, 3.514, 17.822], [2.845, 9.153, 23.594], [2.843, 5.654, 23.596], [4.139, 0.398, 23.224], [8.448, 3.912, 19.575], [7.001, 2.241, 20.02], [3.128, 3.928, 19.523], [4.153, 1.982, 19.476], [1.708, 2.122, 20.031], [4.626, 4.01, 18.026], [6.033, 8.973, 18.142], [2.889, 7.4, 21.637], [1.766, 9.103, 19.991], [5.284, 5.648, 23.647], [4.164, 1.589, 13.626], [8.094, 5.651, 23.601], [9.864, 7.236, 17.971], [5.698, 2.242, 18.242], [0.359, 3.901, 21.835], [10.191, 9.276, 16.233], [0.36, 7.401, 21.834], [0.038, 9.15, 23.647], [9.39, 7.4, 23.227], [0.339, 2.133, 15.985], [5.134, 1.646, 16.441], [5.768, 5.709, 18.223], [8.627, 0.679, 14.766], [0.498, 8.973, 18.02], [4.138, 3.898, 23.225], [8.14, 0.4, 21.643], [9.526, 9.274, 19.436], [8.096, 2.152, 23.602], [8.141, 7.399, 21.643], [0.411, 2.131, 17.992], [1.798, 5.698, 19.894], [6.727, 2.15, 22.127], [9.107, 0.753, 17.609], [7.034, 9.121, 19.979], [6.98, 5.454, 19.898], [2.889, 0.4, 21.638], [5.611, 0.4, 21.835], [9.392, 0.398, 23.226], [0.361, 0.4, 21.831], [1.475, 5.652, 22.121], [3.226, 7.487, 19.438], [5.286, 2.149, 23.652], [6.727, 9.15, 22.124], [8.236, 0.474, 19.508], [5.613, 7.399, 21.834], [9.389, 3.899, 23.229], [8.095, 9.152, 23.6], [8.585, 7.374, 19.561], [2.887, 3.9, 21.64], [0.037, 5.65, 23.65], [7.214, 9.258, 16.377], [8.635, 3.457, 14.907], [4.231, 9.436, 19.169], [6.962, 7.354, 14.946], [9.608, 5.551, 19.782], [0.512, 3.671, 10.142], [8.702, 10.179, 16.21], [0.067, 1.92, 13.081], [8.204, 4.235, 16.417], [9.589, 4.207, 17.574], [3.814, 1.829, 15.378], [0.158, 7.193, 10.16], [9.732, 2.042, 14.673], [2.653, 3.445, 11.966], [4.363, 9.349, 13.335], [1.482, 0.393, 18.038], [2.116, 0.136, 12.713], [4.699, 7.376, 17.858]]}, "structure_after_r2SCAN": {"cell_angstrom": [10.5, 10.5, 29.0], "elements": "O O O O O O O O O Si O O Si Si O Si Si Si O O O O O O O Si O O O O O Si O O O O O O O O O O Si Si Si O Si O O O Si O O O Si Si O O Si Si Si O Si O Si Si O O Si O Si Si O Hf O O O O O O O Hf Hf O O O Hf Hf O Hf O O O Hf Hf O Hf O O O Hf O O O O O O Hf O O O O Hf O O Hf O Hf Hf O O O O Hf O Hf O O O O O Hf O Hf Hf O Hf Hf O Hf O Hf O O O O O Ag O Ag Ge O Ge O Ge Ag Ge Ag O O O O", "tags": "100100010010101110101101110110001101111000110010000000101110111110110000222121121221112121122211111112121211212221111122122112111222221221222122111111111111111111", "positions_angstrom": [[3.086, 2.474, 10.09], [7.977, 2.748, 6.975], [0.426, 9.484, 7.558], [3.877, 5.604, 15.272], [2.584, 2.646, 5.848], [4.185, 0.449, 6.309], [9.515, 9.741, 5.371], [1.626, 5.656, 9.986], [2.039, 4.202, 7.874], [7.746, 1.691, 8.171], [10.287, 9.763, 12.24], [6.371, 1.012, 7.714], [2.418, 1.136, 9.609], [0.568, 9.525, 5.931], [7.386, 5.13, 12.186], [5.392, 5.32, 9.722], [2.598, 4.516, 15.291], [9.56, 9.828, 8.345], [5.654, 0.454, 10.398], [1.297, 8.131, 5.434], [8.557, 6.106, 10.244], [3.223, 10.247, 9.787], [8.597, 4.931, 5.734], [8.431, 7.966, 11.747], [7.571, 2.134, 9.712], [4.037, 5.411, 13.65], [0.085, 3.268, 6.346], [2.573, 4.588, 13.599], [6.121, 6.637, 10.353], [8.351, 9.051, 7.59], [9.152, 0.88, 8.175], [5.559, 10.349, 6.967], [2.158, 7.045, 17.799], [1.322, 5.04, 16.035], [2.138, 6.81, 7.61], [1.0, 0.938, 10.515], [9.573, 9.283, 9.853], [6.659, 2.47, 12.073], [3.929, 6.668, 12.659], [9.245, 4.48, 8.318], [2.243, 1.184, 8.0], [7.773, 6.522, 7.685], [7.395, 6.653, 11.447], [4.882, 7.966, 12.33], [9.147, 3.828, 6.81], [1.614, 5.299, 5.551], [6.187, 4.03, 12.169], [8.038, 7.598, 5.348], [1.598, 0.23, 5.598], [6.657, 4.666, 8.945], [1.607, 3.85, 6.356], [4.051, 5.562, 8.868], [10.165, 6.702, 6.714], [6.602, 9.758, 5.827], [6.908, 1.311, 10.952], [1.216, 6.734, 6.274], [5.267, 4.361, 13.477], [3.161, 0.114, 15.191], [4.745, 9.751, 9.761], [2.69, 1.112, 6.431], [3.505, -0.066, 13.594], [6.362, 7.417, 12.696], [8.967, 9.423, 11.385], [4.71, 8.552, 10.839], [0.821, 0.498, 12.094], [8.066, 5.465, 8.865], [5.124, 4.308, 10.962], [7.95, 0.174, 11.484], [8.619, 6.443, 6.312], [5.19, 9.317, 8.199], [2.451, 5.576, 8.622], [8.099, 9.102, 5.978], [5.929, 3.495, 21.678], [4.459, 6.996, 23.065], [3.163, 1.749, 23.44], [7.263, 5.154, 16.16], [5.606, 8.745, 23.491], [4.568, 5.355, 19.593], [9.835, 1.805, 19.413], [8.458, 3.497, 21.488], [7.45, 6.92, 18.062], [7.045, 5.245, 21.969], [1.795, 1.748, 21.965], [6.845, 0.037, 18.146], [1.895, 3.396, 18.042], [3.131, 3.029, 15.658], [1.796, 8.747, 21.963], [0.89, 5.286, 18.033], [0.357, 1.745, 23.492], [3.111, -0.009, 19.429], [7.523, 3.157, 17.686], [3.164, 8.75, 23.438], [3.162, 5.251, 23.439], [4.459, -0.005, 23.068], [8.732, 3.525, 19.427], [7.28, 1.856, 19.857], [3.408, 3.527, 19.364], [4.418, 1.562, 19.248], [2.004, 1.726, 19.874], [4.897, 3.629, 17.896], [6.312, 8.574, 17.983], [3.209, 6.997, 21.481], [2.052, 8.693, 19.833], [5.604, 5.245, 23.491], [4.303, 1.389, 13.449], [8.413, 5.248, 23.444], [10.137, 6.863, 17.836], [5.978, 1.855, 18.05], [0.679, 3.498, 21.679], [10.452, 8.906, 16.088], [0.68, 6.998, 21.678], [0.357, 8.747, 23.491], [9.71, 6.997, 23.071], [0.6, 1.804, 15.86], [5.463, 1.433, 16.183], [6.042, 5.32, 18.101], [8.878, 0.36, 14.647], [0.782, 8.572, 17.859], [4.458, 3.494, 23.069], [8.459, -0.003, 21.486], [9.803, 8.913, 19.256], [8.415, 1.749, 23.446], [8.46, 6.996, 21.486], [0.69, 1.735, 17.857], [2.096, 5.299, 19.757], [7.046, 1.747, 21.971], [9.354, 0.412, 17.453], [7.327, 8.724, 19.818], [7.275, 5.064, 19.76], [3.209, -0.003, 21.482], [5.931, -0.003, 21.678], [9.712, -0.004, 23.069], [0.68, -0.003, 21.674], [1.794, 5.248, 21.965], [3.509, 7.092, 19.278], [5.606, 1.746, 23.495], [7.047, 8.746, 21.968], [8.502, 0.1, 19.344], [5.933, 6.996, 21.677], [9.709, 3.496, 23.072], [8.414, 8.749, 23.443], [8.862, 7.001, 19.41], [3.206, 3.497, 21.484], [0.356, 5.247, 23.493], [7.498, 8.892, 16.242], [8.866, 3.155, 14.787], [4.507, 9.041, 19.013], [7.151, 6.992, 14.843], [9.896, 5.173, 19.654], [0.574, 3.627, 10.114], [8.974, 9.823, 16.06], [0.244, 1.748, 12.994], [8.442, 3.906, 16.3], [9.82, 3.847, 17.463], [4.083, 1.664, 15.208], [0.241, 7.263, 10.136], [9.95, 1.75, 14.586], [2.709, 3.325, 11.896], [4.441, 9.149, 13.348], [1.743, -0.006, 17.898], [2.224, -0.083, 12.629], [4.975, 6.987, 17.712]]}, "run_times": ["melt and quench of 2 cells with the learned potential PET-MAD, 64 runs (162 atoms): 2,078 to 6,622 s each on 4 vCPUs (AMD EPYC, Intel Xeon).", "r²SCAN relaxation, 127 runs (162 atoms): 109 to 910 s each on 16 vCPUs (AMD EPYC, Intel Xeon).", "HSE06 single point, 3 runs (162 atoms): 580 to 706 s each on 16 vCPUs (AMD EPYC)."]}